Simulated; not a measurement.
{"formula": "TlBe2F5", "space_group": "C2/c", "property": "band gap under pressure", "method": {"name": "r²SCAN, from cells of slightly less and more volume with the shape and atoms relaxed, at 0 K", "program": "dft", "known_error": "In our tests of r²SCAN on nine mostly stiff crystals without moments, the gap's dE/d ln V was on average 1.0 eV from the measured one and its dE/dP 7 meV per GPa, though a soft crystal's error per GPa can be many times that."}, "notes": ["The slopes leave out spin–orbit coupling, which can change them.", "The remaining notes are on the crystal's structure and ground state.", "Without spin–orbit coupling, the gap in r²SCAN of a halide of Tl or Pb is typically about 10% too narrow.", "With spin–orbit coupling a gap in r²SCAN is usually too narrow, so it needn't be nearer the real one than the gap without."], "caution": "Some of these results are doubtful; see the notes after them.", "structure": {"cell": {"a": 8.053, "b": 4.634, "c": 12.253, "beta": 91.19}, "sites": [["Tl", "4a", 0, 0, 0], ["Be", "8f", 0.1675, 0.4791, 0.2034], ["F", "4e", 0, 0.5907, 0.25], ["F", "8f", 0.1701, 0.4948, 0.5815], ["F", "8f", 0.1892, 0.1564, 0.2398]], "relaxed_in": "r²SCAN", "starting_structure": "a calculated one from the Materials Project"}, "values": {"gap_slope_with_pressure_meV_per_GPa": -104, "gap_slope_with_log_volume_eV": 2.37, "least_direct_gap_slope_with_log_volume_eV": 0.34, "hydrostatic_bulk_modulus_GPa": 22.7}, "ground_state": {"method": "r²SCAN", "program": "dft", "energy_above_hull_meV_per_atom": 3, "band_gap_eV": 5.14, "band_gap_with_spin_orbit_eV": 4.93, "magnetic_order": "none"}, "notes_on_the_results": {"notes": ["With 2% less and more volume (steps of 0.02 in ln V), and the shape and atoms relaxed, the pressure changes by +0.47 and −0.44 GPa, which is a bulk modulus of 22.7 GPa. Each 1% of volume changes a by 0.12%, b by 0.14% and c by 0.74%, and the angles too.", "The r²SCAN gap changes by −46 meV when squeezed and by +49 meV when stretched, so dE/d ln V is 2.37 eV and dE/dP is −104.4 meV per GPa.", "The least direct gap changes by −8 meV when squeezed and by +6 meV when stretched, so its dE/d ln V is 0.34 eV and its dE/dP is −14.9 meV per GPa.", "Its elastic constants didn't settle whether the structure is mechanically stable, and these results are for it with its symmetry kept.", "A slope of under 1 eV in the volume is within the method's error, so even its sign is unsure.", "The remaining notes are on the crystal's structure and ground state.", "The crystal's relaxation began in space group P2/c with 32 atoms in the primitive cell, and ended within 0.03 Å of the higher symmetry of space group C2/c."]}, "run_times": {"this_property": ["r²SCAN relaxation in a fixed cell, 7 runs (16 atoms, 192 k-points): from 11 s to 34 s (both of those: 2 steps) on 16 vCPUs, summing to 2.4 min.", "r²SCAN single point with band energies, 3 runs (16 atoms, 50 k-points, bands at 38 k-points): 9 to 10 s each on 4 vCPUs (AMD EPYC), summing to 29 s.", "Together these used 40 vCPU-minutes."]}}